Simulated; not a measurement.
{"material": "amorphous Ge₅₀Zn₄₀Al₁₀ oxide", "nominal_atomic_percent": {"Al": 3.92, "Ge": 19.61, "O": 60.78, "Zn": 15.69}, "how_its_cells_were_made": "The learned potential PET-MAD-S 1.6 cooled 6 melts of about 102 atoms (starting temperature 2900 to 3600 K) at 64 to 80 K/ps, with its pressure corrected to DFT's, to 45% of their starting temperature, and then to 300 K in a few ps. VASP, in r²SCAN+rVV10 without spin, then relaxed each glass's atoms and volume at 0 K. Springs kept the hot anions from pairing. So fast a quench leaves more disorder than a real glass has, and the composition may really crystallise or unmix.", "cell": "Number 3 of 6. One cell's values scatter about the glass's.", "atoms_in_the_cell": {"Al": 4, "Ge": 20, "O": 62, "Zn": 16}, "structure": {"method": "A learned potential's quench, last relaxed in r²SCAN+rVV10 by our DFT code.", "cubic_cell_side_angstrom": 10.74, "positions_angstrom": {"Al": [[6.47, 2.5, 2.8], [5.95, 7.23, 2.56], [7.89, 5.85, 1.04], [8.28, 7.74, 7.9]], "Ge": [[0.98, 1.14, 3.23], [6.81, 5.39, 4.48], [7.06, 8.61, 0.04], [6.14, 3.1, 10.64], [9.49, 3.27, 8.57], [5.93, 10.41, 3.28], [2.72, 7.08, 2.68], [9.97, 0.94, 6.76], [5.04, 2.92, 5.18], [10.21, 7.63, 10.1], [0.6, 2.19, 0.23], [4.15, 10.04, 0.55], [2.64, 4.57, 1.16], [1.02, 7.21, 5.08], [4.14, 5.32, 9.27], [9.75, 5.76, 3.57], [7.73, 9.88, 6.05], [2.19, 7.99, 9.97], [2.28, 0.36, 8.92], [6.98, 5.1, 7.71]], "O": [[6.25, 4.81, 6.15], [8.42, 6.03, 7.75], [1.48, 8.86, 5.53], [0.31, 5.01, 4.5], [5.45, 2.19, 6.71], [5.36, 2.78, 1.42], [9.14, 1.89, 5.55], [4.45, 8.9, 7.13], [0.73, 2.52, 4.29], [5.56, 9.54, 10.4], [1.74, 3.56, 0.08], [10.59, 3.89, 7.36], [3.04, 3.7, 2.62], [1.74, 6.02, 1.66], [7.17, 5.9, 2.72], [2.05, 8.66, 2.93], [6.99, 1.65, 10.1], [3.11, 8.63, 0.57], [3.45, 0.52, 10.25], [9.21, 1.52, 8.26], [7.48, 10.44, 4.43], [0.58, 6.77, 6.7], [4.87, 9.83, 4.69], [7.73, 3.57, 8.23], [6.57, 7.09, 0.76], [0.92, 0.7, 6.91], [8.56, 5.27, 4.82], [8.17, 2.89, 3.06], [9.45, 10.02, 6.45], [8.9, 6.69, 10.58], [2.95, 4.58, 8.17], [10.43, 10.69, 3.26], [4.32, 6.78, 2.32], [0.96, 6.72, 9.53], [10.06, 3.5, 10.17], [7.51, 8.19, 6.35], [0.9, 1.23, 9.53], [4.37, 0.01, 2.11], [9.85, 1.66, 1.1], [1.64, 1.42, 1.62], [9.51, 5.28, 1.92], [2.46, 6.41, 4.37], [7.4, 4.27, 0.36], [1.88, 9.35, 8.76], [6.3, 8.93, 2.43], [3.55, 7.1, 9.2], [5.29, 1.64, 3.93], [5.08, 3.54, 9.3], [3.32, 3.26, 5.5], [7.09, 8.24, 9.04], [4.02, 5.13, 0.26], [9.81, 8.39, 8.55], [6.77, 10.73, 7.22], [10.41, 7.42, 3.79], [8.48, 9.49, 0.45], [3.29, 1.02, 7.62], [0.51, 8.57, 0.41], [2.5, 0.7, 4.06], [5.84, 3.96, 3.93], [6.98, 0.79, 2.27], [5.88, 6.91, 4.44], [5.68, 5.93, 8.58]], "Zn": [[8.16, 0.62, 0.61], [3.65, 1.84, 2.32], [0.22, 9.04, 2.32], [9.0, 3.4, 1.37], [2.07, 4.22, 4.21], [5.18, 8.16, 8.68], [0.57, 8.83, 7.26], [3.88, 2.88, 7.83], [8.76, 1.08, 3.65], [2.93, 9.6, 4.43], [5.32, 8.06, 5.74], [2.13, 1.65, 5.77], [7.06, 1.64, 8.12], [9.98, 3.63, 5.41], [4.85, 0.0, 6.72], [1.15, 5.36, 7.91]]}}, "density": {"method": "The volume that VASP's r²SCAN+rVV10 gave after the learned potential's quench.", "known_error": "It was 4% from the measured density (root mean square) in 45 oxide glasses and dense films.", "g_per_cm3": 4.82}, "thermal_conductivity": {"method": "Calculated by the harmonic theory of Allen and Feldman, in r²SCAN+rVV10 without spin, by our plane-wave PAW DFT code. That relaxed the cell's atoms again at its volume, to 0.003 eV/Å, and found its force constants by perturbation theory, at 500 eV and Γ. They were interpolated to 4×4×4 wavevectors, with the long-ranged forces of the Born charges. A mode's diffusivity sums its couplings to the others by the heat flux, and we gave that sum's delta function a Gaussian's standard deviation of 1.1 meV, which is four spacings of the lower half of the modes. The modes have Bose–Einstein statistics, and the structure is frozen at every temperature. Anharmonicity, the long free paths of sound waves, any electrons' heat and a film's interfaces are left out.", "known_error": "It usually reads low, and it failed its check on films. For about 55 bulk oxide glasses at room temperature, it gave a median 0.8 of the measured value, and 0.65 to 1.1 for eight in ten. About a quarter of those were measured as diffusivities, which we multiplied by our own heat capacities. For 19 oxide and nitride films the median was 0.8 too, but that range was 0.5 to 1.6, and it predicted the changes between one laboratory's films no better than assuming none. In–Zn and In–Ga–Zn oxides read 0.45 to 0.75, and no oxide of Hf or Zr could be checked. Other temperatures are nearly unchecked, and the cold values can be much lower still, as Si₃N₄'s was at 100 K.", "at_300_k_w_per_m_k": 0.754, "along_x_y_and_z_at_300_k_w_per_m_k": [0.756, 0.745, 0.762], "by_temperature_w_per_m_k": {"100 K": 0.434, "150 K": 0.568, "200 K": 0.654, "250 K": 0.713, "300 K": 0.754, "400 K": 0.807, "500 K": 0.837, "600 K": 0.855}}, "dielectric_response": {"method": "Perturbation theory in r²SCAN+rVV10 by our DFT code, on a shifted 2×2×2 mesh, with the ions' part from the harmonic modes at Γ. One soft mode can dominate that part in a cell.", "known_error": "These weren't themselves checked against measurements. In 356 oxide cells both constants were a median 2% above those of a method in VASP, whose static constant erred by about 25% against measured oxides. That one was 1.6 to 1.8 times too high for five of nine films with much La or Zr, and only 0.4 to 0.6 of the four highest measured constants, those of Nb₂O₅, SrTa₂O₆, LaLuO₃ and a bismuth borate.", "electronic_dielectric_constant": 3.43, "static_dielectric_constant": 11.6, "mean_born_charges_e": {"Al": 2.87, "Ge": 3.44, "O": -1.86, "Zn": 2.2}}, "run_times": ["r²SCAN+rVV10 relaxation, perturbation theory with a field and Allen–Feldman sums in our DFT code (102 atoms): 690 s on 16 vCPUs (AMD EPYC)."]}